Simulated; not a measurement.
{"formula": "Fr2NaRuF6", "space_group": "Fm-3m", "property": "relaxed structure and formation energy", "method": {"name": "r²SCAN", "program": "dft", "known_error": "On oxides and halides in our tests, it missed measured formation enthalpies by 0.07 eV per atom and volumes by 1% on average."}, "notes": ["A learned potential took the relaxation's first steps, and DFT finished it. No distortion of lower symmetry was looked for, except any that an order of spins or orbitals brings, so the crystal may be unstable against one.", "The values with spin–orbit coupling rest on a further run, with no atom moved and the spins started along c. All the others leave it out.", "The hull is built from a list of measured and predicted phases of these elements, in the same method. Most of those were relaxed by a learned potential and then loosely by DFT, which in a few left the potential's cell as it was.", "The formation energy is relative to bcc Fr (a calculated form, as the solid has never been made), bcc Na, hcp Ru and F₂ molecules.", "Our list of phases has no other structure of this formula, so none was compared.", "Nearly all the compounds of Fr from which the hull is built are copies of like elements' compounds, so a missing competing phase is likelier than usual.", "Francium has no stable isotope, so this crystal is radioactive.", "The magnetic orders were compared without spin–orbit coupling, which is strong on Ru, and can change which is lowest.", "r²SCAN can choose the wrong magnetic order, or give one to a crystal that really has none."], "caution": "Some of these results are doubtful; see the notes after them.", "structure": {"cell": {"a": 8.892}, "sites": [["Fr", "8c", 0.25, 0.25, 0.25], ["Na", "4a", 0, 0, 0], ["Ru", "4b", 0.5, 0.5, 0.5], ["F", "24e", 0.2723, 0, 0]], "relaxed_in": "r²SCAN", "before_relaxation": {"source": "a guess, made by putting other elements into another crystal's structure, with its cell estimated from like compounds, by learned potentials and a fit to DFT's volumes", "space_group": "Fm-3m", "cell": {"a": 8.841}, "sites": [["Fr", "8c", 0.25, 0.25, 0.25], ["Na", "4a", 0, 0, 0], ["Ru", "4b", 0.5, 0.5, 0.5], ["F", "24e", 0.2681, 0, 0]]}}, "values": {"formation_energy_eV_per_atom": -2.598, "energy_above_hull_meV_per_atom": 10, "band_gap_eV": 0.8, "gap_is_direct": true, "least_direct_gap_eV": 0.8, "density_g_per_cm3": 6.46, "volume_Å3_per_atom": 17.57, "magnetic_order": "ferromagnetic", "kind_of_order_is_decided_in_this_method": false, "net_moment_μB_per_formula_unit": 1.0, "formation_energy_with_spin_orbit_eV_per_atom": -2.599, "band_gap_with_spin_orbit_eV": 0.79, "dimensions_of_bonding": 3, "is_polar": false, "nearest_neighbours_Å": {"Ru–F": 2.02, "Na–F": 2.42, "Fr–F": 3.15}, "neighbours": {"Fr": "12 F at 3.15 Å [FrF₁₂ cuboctahedron]", "Na": "6 F at 2.42 Å [NaF₆ octahedron]", "Ru": "6 F at 2.02 Å [RuF₆ octahedron]", "F": "1 Ru at 2.02 Å, 1 Na at 2.42 Å and 4 Fr at 3.15 Å"}, "shortest_distances_of_other_pairs_Å": {"Fr–Na": 3.85, "Fr–Ru": 3.85}, "lowest_mixture_of_other_formulas": [{"formula": "Fr3RuF7", "space_group": "P4/mbm", "share_of_atoms": 0.55, "formation_energy_eV_per_atom": -2.615, "structure_is_by_analogy": true}, {"formula": "Fr2RuF6", "space_group": "P-3m1", "share_of_atoms": 0.225, "formation_energy_eV_per_atom": -2.575, "structure_is_by_analogy": true}, {"formula": "NaF", "space_group": "Fm-3m", "share_of_atoms": 0.2, "formation_energy_eV_per_atom": -2.951, "structure_is_from": "the Materials Project"}, {"formula": "Ru", "share_of_atoms": 0.025}], "energy_above_that_mixture_meV_per_atom": 10}, "notes_on_the_results": {"notes": ["Another state ties with parallel spins, which are shown by convention.", "The lowest orders that were compared lie within 1 meV per magnetic atom of each other, so in this method the crystal would order only below about 10 K, if at all, unless other pairs of spins couple more strongly.", "Through its 6 F, Na shares corners with 6 Ru. Through its 6 F, Ru shares corners with 6 Na. That count leaves out Fr.", "The relaxed crystal is itself among the listed phases, one built by analogy with a form of Cs₂NaRuF₆.", "The magnetic order is undecided, since the lowest states are too close to rank with confidence.", "The gap depends on the order: in r²SCAN and on the same k-points, another state, with opposed spins and no net moment, has a gap that is 0.06 eV wider.", "A distortion to a lower symmetry strains the crystal by up to 0.6% and shifts atoms by up to 0.04 Å, which is averaged out in the structure that is given. Before that averaging, Ru has 6 F (4 at 2.00 and 2 at 2.07 Å).", "The band gap is direct, at X. Both edges of the gap belong to the minority spin.", "Without a U, the gap in r²SCAN of a compound with moments on an open d shell can be several times too narrow."]}, "run_times": {"relaxation_and_ground_state": ["The learned potential PET-MAD, first guess at the structure, which DFT may not use (10 atoms): 10 s on 4 vCPUs (AMD EPYC).", "r²SCAN single point, 14 runs: from 7 s (10 atoms, 6×6×6 k-mesh, light settings) to 34 s (10 atoms, 6×6×6 k-mesh, spin-polarised) on 4 vCPUs, summing to 3.8 min.", "r²SCAN single point, 9 runs (spin-polarised): from 7 s (20 atoms, 108 k-points, light settings) to 1.7 min (20 atoms, 108 k-points) on 16 vCPUs, summing to 4.9 min.", "r²SCAN relaxation, 6 runs (spin-polarised): from 16 s (10 atoms, 6×6×6 k-mesh, 4 steps) to 7.0 min (20 atoms, 64 k-points, 12 steps) on 16 vCPUs (AMD EPYC), summing to 10 min.", "r²SCAN single point with band energies (10 atoms, 6×6×6 k-mesh, bands at 94 k-points, spin-polarised): 23 s on 16 vCPUs (Intel Xeon).", "r²SCAN single point with band energies, 2 runs (10 atoms, spin-polarised): 12 s (75 k-points, bands at 11 k-points) and 28 s (6×6×6 k-mesh, bands at 22 k-points) on 4 vCPUs (AMD EPYC).", "r²SCAN+SOC single point with band energies (10 atoms, 75 k-points, bands at 11 k-points): 49 s on 16 vCPUs (Intel Xeon).", "Together these used 4.7 vCPU-hours."]}}